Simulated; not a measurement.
{"formula": "Er2V2O7", "space_group": "Fd-3m", "property": "dielectric response", "method": {"name": "r²SCAN+U (U = 1 eV on V) finite displacements for the vibrations and the Born charges, by forces and Berry phases, and HSE06 perturbation theory for the electronic permittivity, at 0 K, in its magnetic order", "program": "our DFT code", "known_error": "In our tests of this method on magnetic insulators in which HSE06 gave a value, most of them with a U, the electronic permittivity was typically 5% from the measured one (12 crystals, whose mean errors reached 10%), and the static one typically 7% (15, many measured at room temperature, whose mean errors reached 21%), but no tested crystal had 4f in the core."}, "notes": ["Perturbation theory here doesn't take r²SCAN with spin, so the electronic permittivity is HSE06's, on the same structure.", "The indices and the reflectance, at normal incidence, hold well below the gap and above the vibrations, and the polarisability is by Clausius and Mossotti's relation.", "Tensors have x along a and y in the plane of a and b, and a Born tensor is that of the atom at its site's listed position, with a row for each direction of the field. An element's sites are numbered in the structure's order.", "The listed frequencies are harmonic, at Γ and transverse, with each degenerate set given once. Stability away from Γ wasn't calculated.", "The remaining notes are on the crystal's structure and ground state.", "Er is calculated as trivalent, with its 4f electrons held in the core, so their moment and levels are left out. Its PAW file is pslibrary's, regenerated with an added f projector that was set by agreement with VASP.", "r²SCAN+U can choose the wrong magnetic order, or give one to a crystal that really has none.", "A U can give moments to a compound with one d electron that really has none, as it does the metal SrVO₃, and VO₂, whose ions really pair."], "caution": "Some of these results are doubtful; see the notes after them.", "structure": {"origin_choice": 2, "cell": {"a": 9.935}, "sites": [["Er", "16c", 0, 0, 0], ["V", "16d", 0.5, 0.5, 0.5], ["O", "8a", 0.125, 0.125, 0.125], ["O", "48f", 0.4184, 0.125, 0.125]], "relaxed_in": "r²SCAN+U (U = 1 eV on V)", "starting_structure": "a calculated one from the Materials Project"}, "values": {"static_permittivity": 129, "electronic_permittivity": 5.5, "ionic_permittivity": 123, "refractive_index": 2.35, "principal_refractive_indices": [2.346, 2.346, 2.346], "birefringence": 0.0, "reflectance_below_the_gap": 0.162, "electronic_polarisability_Å3_per_formula_unit": 17.6, "static_permittivity_tensor": [[129, 0, 0], [0, 129, 0], [0, 0, 129]], "electronic_permittivity_tensor": [[5.5, 0, 0], [0, 5.5, 0], [0, 0, 5.5]], "born_charges_e": [{"site": "Er", "mean": 3.92, "tensor": [[3.92, 0.04, 0.04], [0.04, 3.92, 0.04], [0.04, 0.04, 3.92]]}, {"site": "V", "mean": 6.54, "tensor": [[6.54, -0.17, -0.17], [-0.17, 6.54, -0.17], [-0.17, -0.17, 6.54]]}, {"site": "O1", "mean": -2.67}, {"site": "O2", "mean": -3.04, "tensor": [[-2.22, 0, 0], [0, -3.45, -1.46], [0, -1.46, -3.45]]}], "infrared_active_frequencies_cm-1": [78, 123, 158, 307, 362, 460, 552], "permittivity_that_each_adds": [50.8, 45.5, 18.0, 2.51, 6.16, 0.06, 0.26], "other_optical_frequencies_cm-1": [43, 81, 114, 219, 229, 251, 294, 318, 334, 357, 397, 439, 456, 490, 527, 603, 606, 759], "highest_polar_longitudinal_frequency_cm-1": 743}, "ground_state": {"method": "r²SCAN+U", "program": "our DFT code", "energy_above_hull_meV_per_atom": 37, "magnetic_order_without_4f_moments": "ferromagnetic"}, "notes_on_the_results": {"notes": ["Of the 123 that the ions add to the mean permittivity, 50.8 comes from the vibration at 78 cm⁻¹ (kinetic energy 74% V and 20% Er), 45.5 from that at 123 cm⁻¹ (64% Er and 33% O) and 18.0 from that at 158 cm⁻¹ (55% O and 43% Er). The polar vibrations' mean frequency, weighted by what each adds and taken over inverse squares, is 101 cm⁻¹.", "The lowest optical vibration's kinetic energy is 99% Er, and the highest one's 100% O.", "Where the gap without exact exchange is narrow or closed, as it is here, HSE06's electronic permittivity can be far off.", "The structure's symmetry forbids piezoelectricity.", "For comparison, the crystal was relaxed again and calculated wholly in PBEsol, with a U of 2.4 eV on V. Its volume there is 0.9% smaller. Its gap on the k-mesh is then 0.67 eV. That gives a mean electronic permittivity of 7.05 and a static one of 79.2, with the lowest vibration at 42 cm⁻¹. That relaxation, and any run in PBEsol with phonons or Berry phases, count in this record's times, but not in its values.", "The remaining notes are on the crystal's structure and ground state.", "Learned potentials relaxed some other structures of this formula and put them higher, and DFT didn't calculate them, so one may still be lower."]}, "run_times": {"this_property": ["Our DFT code, r²SCAN+U finite-difference Γ-point phonons with their ground state (22 atoms, 6×6×6 k-mesh, spin-polarised): 5.9 min on 16 vCPUs (AMD EPYC).", "Our DFT code, r²SCAN+U single point with Berry-phase polarisation (22 atoms, 6×6×6 k-mesh, spin-polarised): 27 s on 4 vCPUs (AMD EPYC).", "Our DFT code, r²SCAN+U single point with Berry-phase polarisation, 6 runs (22 atoms, 6×6×6 k-mesh, spin-polarised): 30 to 95 s each on 16 vCPUs (AMD EPYC), summing to 4.8 min.", "Our DFT code, HSE06 single point (22 atoms, 3×3×3 k-mesh, spin-polarised): 71 s on 16 vCPUs (AMD EPYC).", "Our DFT code, HSE06 DFPT permittivity and Born charges with their ground state (22 atoms, 3×3×3 k-mesh, 6×6×6 k-mesh for the field's response in a reduced basis, 2×2×2 k-mesh for the exact exchange in that response, spin-polarised): 11 min on 32 vCPUs (AMD EPYC).", "Our DFT code, PBEsol+U single point, 5 runs (22 atoms, spin-polarised): from 7 s (3×3×3 k-mesh, light settings) to 26 s (6×6×6 k-mesh) on 4 vCPUs (AMD EPYC), summing to 71 s.", "Our DFT code, PBEsol+U search for the lowest filling of the orbitals, 2 runs (22 atoms, 2×2×2 k-mesh, spin-polarised, light settings): 5 to 51 s each on 4 vCPUs (AMD EPYC).", "Our DFT code, PBEsol+U relaxation (22 atoms, 4×4×4 k-mesh, spin-polarised, 5 steps): 52 s on 4 vCPUs (AMD EPYC).", "Our DFT code, PBEsol+U single point with band energies (22 atoms, 6×6×6 k-mesh, bands at 30 k-points, spin-polarised): 15 s on 16 vCPUs (AMD EPYC).", "Our DFT code, PBEsol+U single point with band energies (22 atoms, 6×6×6 k-mesh, bands at 12 k-points, spin-polarised): 33 s on 4 vCPUs (AMD EPYC).", "Our DFT code, PBEsol+U DFPT Γ-point phonons, permittivity and Born charges with their ground state (22 atoms, 5×5×5 k-mesh, 6×6×6 k-mesh for the field's response in a reduced basis, spin-polarised): 8.0 min on 16 vCPUs (AMD EPYC).", "Together these used 12 vCPU-hours."]}}